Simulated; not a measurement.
{"formula": "Cu3ScO6", "space_group": "Cmmm", "property": "dielectric response", "method": {"name": "r²SCAN finite displacements for the vibrations and the Born charges, by forces and Berry phases, and HSE06 perturbation theory for the electronic permittivity, at 0 K, in its magnetic order", "program": "dft", "known_error": "In our tests of this method on magnetic insulators in which HSE06 gave a value, most of them with a U, the electronic permittivity was typically 5% from the measured one (12 crystals, whose mean errors reached 10%), and the static one typically 7% (15, many measured at room temperature, whose mean errors reached 21%)."}, "notes": ["Perturbation theory here doesn't take r²SCAN with spin, so the electronic permittivity is HSE06's, on the same structure.", "The indices and the reflectance, at normal incidence, hold well below the gap and above the vibrations, and the polarisability is by Clausius and Mossotti's relation. A single permittivity is a mean over directions, and the single index and the reflectance follow from the mean electronic permittivity. The principal indices are listed lowest first, and the birefringence is their spread.", "Tensors have x along a and y in the plane of a and b, and a Born tensor is that of the atom at its site's listed position, with a row for each direction of the field. An element's sites are numbered in the structure's order.", "The listed frequencies are harmonic, at Γ and transverse, with each degenerate set given once. Stability away from Γ wasn't calculated.", "The remaining notes are on the crystal's structure and ground state.", "r²SCAN can choose the wrong magnetic order, or give one to a crystal that really has none."], "caution": "Some of these results are doubtful; see the notes after them.", "structure": {"cell": {"a": 6.753, "b": 9.57, "c": 3.137}, "sites": [["Cu", "2a", 0, 0, 0], ["Cu", "4f", 0.25, 0.25, 0.5], ["Sc", "2b", 0.5, 0, 0], ["O", "4j", 0, 0.3525, 0.5], ["O", "8p", 0.1984, 0.1263, 0]], "relaxed_in": "r²SCAN", "starting_structure": "a calculated one from the Alexandria database"}, "values": {"static_permittivity": 17.8, "electronic_permittivity": 9.73, "ionic_permittivity": 8.02, "refractive_index": 3.12, "principal_refractive_indices": [3.075, 3.12, 3.163], "birefringence": 0.088, "reflectance_below_the_gap": 0.265, "electronic_polarisability_Å3_per_formula_unit": 18.0, "static_permittivity_tensor": [[21.0, 0, 0], [0, 16.1, 0], [0, 0, 16.2]], "electronic_permittivity_tensor": [[9.73, 0, 0], [0, 10.0, 0], [0, 0, 9.46]], "born_charges_e": [{"site": "Cu1", "mean": 1.31, "tensor": [[3.49, 0, 0], [0, 1.97, 0], [0, 0, -1.52]]}, {"site": "Cu2", "mean": 2.5, "tensor": [[2.34, -1.17, 0], [-0.34, 1.9, 0], [0, 0, 3.27]]}, {"site": "Sc", "mean": 3.82, "tensor": [[3.22, 0, 0], [0, 4.43, 0], [0, 0, 3.8]]}, {"site": "O1", "mean": -2.19, "tensor": [[-2.59, 0, 0], [0, -1.95, 0], [0, 0, -2.03]]}, {"site": "O2", "mean": -1.44, "tensor": [[-1.55, -0.54, 0], [-1.17, -1.58, 0], [0, 0, -1.19]]}], "infrared_active_frequencies_cm-1": [121, 165, 185, 211, 233, 283, 289, 339, 410, 416, 434, 450, 492, 547, 657, 677], "permittivity_that_each_adds": [2.56, 0.89, 0.98, 0.02, 0.0, 0.04, 0.14, 0.05, 1.1, 0.01, 0.37, 0.64, 0.14, 0.56, 0.39, 0.13], "other_optical_frequencies_cm-1": [143, 267, 299, 344, 401, 432, 432, 484, 546, 649, 686], "highest_polar_longitudinal_frequency_cm-1": 701}, "ground_state": {"method": "r²SCAN", "program": "dft", "energy_above_hull_meV_per_atom": 51, "magnetic_order": "antiferromagnetic"}, "notes_on_the_results": {"notes": ["Of the 8.02 that the ions add to the mean permittivity, 2.56 comes from the vibration at 121 cm⁻¹ (kinetic energy 76% Sc and 22% Cu), 1.10 from that at 410 cm⁻¹ (76% O and 18% Sc) and 0.98 from that at 185 cm⁻¹ (78% Cu and 17% Sc). The polar vibrations' mean frequency, weighted by what each adds and taken over inverse squares, is 177 cm⁻¹.", "The lowest optical vibration's kinetic energy is 76% Sc and 22% Cu, and the highest one's 100% O.", "Where the gap without exact exchange is narrow or closed, as it is here, HSE06's electronic permittivity can be far off.", "Whether it has a gap depends on its magnetic state, since it is a metal in at least one other that was tried.", "The structure's symmetry forbids piezoelectricity.", "A comparison in PBEsol, with a U of 7 eV on Cu, on the crystal relaxed again, gave no result. In PBEsol+U the least direct gap is only 0.11 eV, under our limit of 0.3 eV, below which the response to a field may not be converged. That relaxation, and any run in PBEsol with phonons or Berry phases, count in this record's times, but not in its values.", "The remaining notes are on the crystal's structure and ground state.", "Without a U, the gap in r²SCAN of a compound with moments on an open d shell can be several times too narrow."]}, "run_times": {"this_property": ["r²SCAN finite-difference Γ-point phonons with their ground state (20 atoms, 192 k-points, spin-polarised): 23 min on 16 vCPUs (AMD EPYC).", "r²SCAN single point with Berry-phase polarisation, 14 runs (20 atoms, 6×6×6 k-mesh, spin-polarised): 90 s to 5.0 min each on 16 vCPUs (AMD EPYC), summing to 42 min.", "HSE06 single point (20 atoms, 48 k-points, spin-polarised): 38 s on 16 vCPUs (AMD EPYC).", "HSE06 DFPT permittivity and Born charges with their ground state (20 atoms, 48 k-points, 4×4×4 k-mesh for the field's response in a reduced basis, 2×2×2 k-mesh for the exact exchange in that response, spin-polarised): 1.9 h on 32 vCPUs (AMD EPYC).", "PBEsol+U single point, 5 runs (20 atoms, spin-polarised): from 11 s (3×3×3 k-mesh, light settings) to 32 s (192 k-points) on 4 vCPUs (AMD EPYC), summing to 85 s.", "PBEsol+U single point (20 atoms, 6×6×6 k-mesh, spin-polarised): 11 s on 16 vCPUs (AMD EPYC).", "PBEsol+U search for the lowest filling of the orbitals, 2 runs (20 atoms, 16 k-points, spin-polarised, light settings): 9 to 17 s each on 4 vCPUs (AMD EPYC).", "PBEsol+U relaxation (20 atoms, 5×5×5 k-mesh, spin-polarised, 6 steps): 16 s on 16 vCPUs (AMD EPYC).", "PBEsol+U single point with band energies, 2 runs (20 atoms, 192 k-points, spin-polarised): 20 s (bands at 15 k-points) and 24 s (bands at 104 k-points) on 16 vCPUs (AMD EPYC).", "Together these used 80 vCPU-hours."]}}